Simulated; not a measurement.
{"film": "amorphous In–Ga oxide (In:Ga = 2:1)", "defect": "an oxygen vacancy", "method": "Plane-wave PAW DFT in VASP 6.6.1, with the potentials In_d, Ga_d_GW, Zn, O and H, at 450 eV, in a periodic amorphous cell of about 72 metal atoms, made self-consistent at the one k-point (¼, ¼, ¼). Each run begins with a rough one in PBEsol, which in a charged cell gives a BRMIX warning, as it starts from neutral atoms. Every run is a single point at a structure that r²SCAN relaxed in our DFT code, in a cell that a learned potential had quenched. A defect's structure is a minimum from a search about one site. It needn't be the lowest there, nor its charge the stable one. The cell has one defect for about 100 O, and a uniform background cancels any charge. Its O are matched to the perfect film's by the least movement, which also names any vacant site, and a distance from the defect is from the nearest of that site and its H. r²SCAN and LAK are meta-GGAs, and HSE06 is a screened hybrid. A quadrupole coupling, as NMR sees it, is C_Q = eQV_zz/h, where V_zz is the largest principal value in size of the electric field gradient at the nucleus, with the atoms at rest and no spin. η is that tensor's asymmetry, from 0 to 1, and near 1 the sign of C_Q means little. Q is 2.85783 for ²H, −25.58 for ¹⁷O, 772 for ¹¹⁵In, 107 for ⁷¹Ga and 122 for ⁶⁷Zn, in mb (Pyykkö, Mol. Phys. 116, 1328, 2018), the last good to 8%. The cores are frozen, so their polarisation is left out. The atoms described are any H, any hydroxyl's O, the nearest metal to any H on metal and, where electrons are trapped, the nearby metal or pair of metals whose spheres gain most s electrons in r²SCAN. Beside an H, those must also match the metals that hold the electrons in our DFT code. If that leaves no O or no metal, the most changed one is added, which is that within 4 Å whose 1s level the defect moves most, up or down. In, Ga and Zn count as bonded to O within 2.65, 2.35 and 2.5 Å, and to H within 2.45, 2.2 and 2.25, and H to O within 1.3.", "film's_making": "The film is modelled by 8 cubic, periodic and stoichiometric cells of 180 atoms, with no surface and no hydrogen of their own. A learned potential cooled each from a melt, at 10 K/ps from 1,900 to 700 K, at no pressure. r²SCAN relaxed the cells to zero pressure, though a cube keeps a shear stress of about 1 GPa, and aged them: it put a vacancy (neutral, and +2) or a proton at each O, or a hydride beside each metal atom, relaxed, undid that and relaxed again, and kept any form that was over 0.04 eV lower with no O–O or metal–metal bond. A wider search can still find lower ones. A sputtered or ALD film isn't made so, and its structure may differ.", "known_errors": "Against PySCF's r²SCAN with all electrons in 11 small molecules, the gradients at In, Ga and Zn were on average 10 to 12% too small with the usual potentials, and 2 to 4% with semicore ones, which free the next s and p shells. With either they were about 4% too small at O, and 3% too large at H. In four cells of amorphous InGaZnO₄, semicore potentials raised In's by 10%, Ga's by 9% and Zn's by 4%. No value here is corrected for that. In five defects' cells with the usual potentials, a cutoff of 600 eV or four k-points moved an element's in r²SCAN by under 1% on average. No larger cell was tried, and no second code has repeated a film.", "lab_check": "Against seven measured couplings of Zn, Ga and O in crystalline oxides and hydroxides, r²SCAN's median miss was 20%, which misses our bar of 15%, LAK's 20% and HSE06's 18%. r²SCAN's were 20 to 26% too small at three Ga, 43% at the one Zn, and up to 17% too large at three O. With semicore potentials, which we tried afterwards, its median miss was 18%. We found none at In or H, or in a film.", "series": "Quadrupole couplings: oxygen vacancies in amorphous In–Ga oxide (In:Ga = 2:1)", "cell": {"name": "cell 1, site 134", "atoms_with_no_defect": "In48 Ga24 O108", "side_Å": 13.25, "film's_density_g/cm³": 6.44}, "charge": "+2", "metals_about_the_vacant_site_in_the_perfect_film": "In2Ga", "atoms_within_4_Å_of_the_defect_or_described_below,_by_their_numbers_in_this_cell,_xyz_in_Å": "the vacant site: 0.00 0.00 0.00; O 117: 1.35 -0.41 0.88; Ga 55: 0.65 1.31 1.00; O 80: -1.01 1.95 0.57; In 44: 0.36 -2.27 0.89; In 43: 0.72 1.03 -2.27; O 170: 1.44 2.17 -0.48; O 147: -0.29 -0.72 -2.77; O 81: -0.53 -1.15 2.60; In 10: -2.55 1.25 -0.70; O 91: -0.45 -2.76 -0.89; O 174: 2.34 -0.36 -1.76; O 165: -2.89 -0.24 0.74; O 160: -1.13 2.21 -2.19; O 132: 1.09 1.53 2.78; In 41: 1.22 -2.24 -2.23; In 47: 3.33 -0.96 0.14; Ga 65: 0.96 -0.26 3.39; O 85: 2.21 -2.84 -0.24; In 35: -2.17 -2.21 -1.90; In 38: -2.53 -0.10 2.69; O 140: -3.32 -0.41 -1.73; In 40: -0.42 3.72 -0.51", "about_this_form": ["The film doesn't go back once this defect is undone, so its changes include a lasting rearrangement."], "nuclei": [{"nucleus": "¹⁷O of atom 81", "is": "the most changed O within 4 Å", "neighbours_(and_how_many_O_each_metal_has)": "Ga at 1.91 Å (4 O), Ga at 1.97 Å (5 O), In at 2.23 Å (5 O), In at 2.26 Å (5 O)", "from_the_defect_Å": 2.9, "in_the_perfect_film": "Ga at 1.94 Å (5 O), Ga at 2.09 Å (5 O), In at 2.17 Å (6 O), In at 2.22 Å (5 O)", "moved_from_there_Å": 0.14, "in_the_perfect_film_in_r²SCAN": {"C_Q_MHz": -2.2, "η": 0.22}, "C_Q_MHz": {"r²SCAN": -3.05, "LAK": -2.98, "HSE06": -3.1}, "η": {"r²SCAN": 0.2, "LAK": 0.2, "HSE06": 0.21}}, {"nucleus": "¹¹⁵In of atom 43", "is": "the most changed metal within 4 Å", "neighbours": "O at 2.07, 2.08, 2.19, 2.20 and 2.24 Å; nearest metal Ga at 3.28 Å", "from_the_defect_Å": 2.59, "in_the_perfect_film": "O at 2.12, 2.16, 2.19, 2.21, 2.26 and 2.28 Å; nearest metal Ga at 3.09 Å", "moved_from_there_Å": 0.33, "in_the_perfect_film_in_r²SCAN": {"C_Q_MHz": -62, "η": 0.9}, "C_Q_MHz": {"r²SCAN": 213, "LAK": 210, "HSE06": 225}, "η": {"r²SCAN": 0.8, "LAK": 0.81, "HSE06": 0.81}}], "other_atoms_within_4_Å": {"columns": "the atom (and its neighbours), its distance from the defect in Å, C_Q in MHz in the perfect film in r²SCAN, the same here in r²SCAN, LAK and HSE06, and η here in r²SCAN", "rows": ["O 117 (In2Ga, was In3Ga) 1.66 -3.09 -4.11 -3.94 -4.23 0.93", "Ga 55 (4 O) 1.77 19.2 22.8 22.7 23.4 0.70", "O 80 (In2Ga) 2.27 3.49 4.44 4.16 4.59 0.87", "In 44 (5 O, was 6 O) 2.46 -242 -259 -256 -277 0.97", "O 170 (In2Ga2) 2.65 3.40 4.02 3.89 4.09 0.40", "O 147 (In4) 2.87 3.19 3.13 2.83 3.37 0.71", "In 10 (5 O) 2.93 230 200 198 211 0.44", "O 91 (In3) 2.93 -2.99 -4.26 -3.93 -4.49 0.86", "O 174 (In3Ga) 2.95 2.81 1.96 1.88 2.01 0.59", "O 165 (In3) 3.00 5.08 4.00 3.57 4.31 0.25", "O 160 (In4) 3.31 -2.08 1.85 1.67 2.01 0.83", "O 132 (InGa2) 3.35 5.87 5.98 5.66 6.17 0.49", "In 41 (6 O) 3.38 92 172 170 181 0.54", "In 47 (6 O) 3.47 205 176 175 185 0.59", "Ga 65 (4 O, was 5 O) 3.54 -24.9 18.4 18.5 19.1 0.63", "O 85 (In3Ga) 3.61 -3.46 -2.77 -2.62 -2.88 0.12", "In 35 (5 O) 3.63 264 268 264 281 0.39", "In 38 (5 O) 3.69 210 -277 -275 -293 0.66", "O 140 (In4) 3.77 2.94 3.04 2.90 3.13 0.51", "In 40 (6 O) 3.77 -243 -165 -164 -175 0.37"]}, "run_times": ["r²SCAN ground state, with core levels and field gradients, in VASP, 2 runs (179 to 180 atoms): 607 to 1,201 s each on 16 vCPUs (AMD EPYC).", "LAK ground state, with core levels and field gradients, in VASP (179 atoms): 1,263 s on 16 vCPUs (AMD EPYC).", "HSE06 ground state, with core levels and field gradients, in VASP (179 atoms): 4,081 s on 16 vCPUs (AMD EPYC)."]}